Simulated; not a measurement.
{"formula": "Sr2AlO3F", "space_group": "P4/nmm", "property": "Bader charges", "method": {"name": "r²SCAN, with Bader's analysis of the density", "program": "our DFT code", "known_error": "In our tests on over 100 crystals, our DFT code's and VASP's mean charges of an element differed by 0.01 e in the median, and by about 0.3 e at most, in perchlorates, where our DFT code's match a calculation with all the electrons."}, "notes": ["Sites are numbered by element in the order of the structure's list, and are given only where an element's atoms differ by 0.05 e or more.", "A Bader charge is not an oxidation state: in a salt it's usually smaller, and in an alloy it also counts how the atoms share the space.", "Our own script averages the atoms' charges, and gives any maximum of the density on a bond between two like atoms of a non-metal or metalloid to those atoms.", "The remaining notes are on the crystal's structure and ground state.", "The gap in r²SCAN is typically 20 to 30% too narrow, by our tests."], "values": {"mean_charges_e": {"Sr": 1.6, "Al": 2.57, "O": -1.63, "F": -0.88}, "charges_of_unlike_sites_e": {"Sr1": 1.58, "Sr2": 1.63}, "mean_basin_volumes_Å3": {"Sr": 15.8, "Al": 3.4, "O": 13.7, "F": 15.5}}, "structure": {"origin_choice": 2, "cell": {"a": 3.725, "c": 13.21}, "sites": [["Sr", "2c", 0.25, 0.25, 0.1018], ["Sr", "2c", 0.25, 0.25, 0.3765], ["Al", "2c", 0.25, 0.25, 0.7743], ["O", "2c", 0.25, 0.25, 0.9117], ["O", "4f", 0.75, 0.25, 0.2513], ["F", "2c", 0.25, 0.25, 0.5686]], "relaxed_in": "r²SCAN", "starting_structure": "a calculated one, made by putting other elements into a structure from the Materials Project or the Crystallography Open Database and relaxing it with the learned potential PET-OMat"}, "ground_state": {"method": "r²SCAN", "program": "our DFT code", "energy_above_hull_meV_per_atom": 17, "magnetic_order": "none"}, "run_times": {"this_property": ["Our DFT code, r²SCAN single point with Bader charges (14 atoms, 196 k-points): 11 s on 4 vCPUs (AMD EPYC)."]}}